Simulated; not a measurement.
{"formula": "MgIn2Po4", "space_group": "I-42m", "property": "relaxed structure and formation energy", "method": {"name": "r²SCAN+rVV10", "program": "our DFT code", "known_error": "On compounds with a large volume per atom in our tests, it missed measured formation enthalpies by 0.06 eV per atom and volumes by 1.7% on average."}, "notes": ["A learned potential took the relaxation's first steps, and DFT finished it. No distortion of lower symmetry was looked for, except any that an order of spins or orbitals brings, so the crystal may be unstable against one.", "The hull is built from a list of measured and predicted phases of these elements, in the same method. Most of those were relaxed by a learned potential and then loosely by DFT, which in a few left the potential's cell as it was.", "Without spin–orbit coupling, which lowers free atoms of Tl, Pb, Bi and Po, the cohesive energy is too high.", "The density takes Po's mass number as 209.", "Nearly all the compounds of Po from which the hull is built are copies of like elements' compounds, so a missing competing phase is likelier than usual.", "Polonium has no stable isotope, so this crystal is radioactive.", "Without spin–orbit coupling, the gap in r²SCAN+rVV10 of a compound of Pb, Bi or Po can be far wider than the real one, as it is in PbTe and Bi₂Te₃.", "With spin–orbit coupling a gap in r²SCAN+rVV10 is usually too narrow, so it needn't be nearer the real one than the gap without."], "caution": "Some of these results are doubtful; see the notes after them.", "structure": {"cell": {"a": 6.422, "c": 12.789}, "sites": [["Mg", "2a", 0, 0, 0], ["In", "4d", 0, 0.5, 0.25], ["Po", "8i", 0.2214, 0.2214, 0.3905]], "relaxed_in": "r²SCAN+rVV10", "before_relaxation": {"source": "a calculated one, made by putting other elements into a structure from the Materials Project or the Crystallography Open Database, with its cell estimated from like compounds, by learned potentials and a fit to DFT's volumes", "space_group": "I-42m", "cell": {"a": 6.448, "c": 13.079}, "sites": [["Mg", "2a", 0, 0, 0], ["In", "4d", 0, 0.5, 0.25], ["Po", "8i", 0.2248, 0.2248, 0.3869]]}}, "values": {"formation_energy_eV_per_atom": -0.407, "energy_above_hull_meV_per_atom": 0, "cohesive_energy_eV_per_atom": 2.82, "band_gap_eV": 0.29, "gap_is_direct": true, "least_direct_gap_eV": 0.29, "density_g_per_cm3": 6.86, "volume_Å3_per_atom": 37.67, "magnetic_order": "none", "formation_energy_with_spin_orbit_eV_per_atom": -0.326, "band_gap_with_spin_orbit_eV": 0.0, "states_at_fermi_level_with_spin_orbit_per_eV_per_atom": 0.002, "dimensions_of_bonding": 3, "is_polar": false, "nearest_neighbours_Å": {"Mg–Po": 2.89, "In–Po": 2.91}, "neighbours": {"Mg": "4 Po at 2.89 Å [tetrahedron, angles 104 to 122°]", "In": "4 Po at 2.91 Å [tetrahedron, angles 104 to 112°]", "Po": "1 Mg at 2.89 Å and 2 In at 2.91 Å"}, "shortest_distances_of_other_pairs_Å": {"Po–Po": 3.99}, "lowest_mixture_of_other_formulas": [{"formula": "In7Po10", "space_group": "R32", "share_of_atoms": 0.648, "formation_energy_eV_per_atom": -0.267, "structure_is_by_analogy": true}, {"formula": "MgPo", "space_group": "P6_3mc", "share_of_atoms": 0.286, "formation_energy_eV_per_atom": -0.733, "structure_is_by_analogy": true}, {"formula": "In2Po5", "space_group": "C2/m", "share_of_atoms": 0.067, "formation_energy_eV_per_atom": -0.21, "structure_is_by_analogy": true}], "energy_above_that_mixture_meV_per_atom": -10}, "notes_on_the_results": {"notes": ["The values with spin–orbit coupling rest on a further run, with no atom moved. All the others leave it out. In our tests on six compounds, our DFT code and VASP differed by 0.01 eV per atom on average in the coupling's effect on the formation energy. The states at the Fermi level that it has with the coupling are averaged over about 0.1 eV, and the mesh of k-points doesn't resolve so few.", "With a gap as narrow as this crystal's, r²SCAN+rVV10 can put the wrong valley lowest, as it does in Ge.", "The formation energy is relative to hcp Mg, fcc In and simple cubic Po.", "Another structure of this formula, one built by analogy with a form of MgIn₂Te₄, in space group I-4, lies 4 meV per atom below the crystal, which counts as a tie, and has nearly the same volume.", "The relaxed crystal is itself among the listed phases, one built by analogy with a form of MgIn₂Te₄.", "No moments survive from a start with parallel spins.", "The band gap is direct, at Γ.", "With spin–orbit coupling it has no gap, as the valence and conduction bands touch."]}, "run_times": {"relaxation_and_ground_state": ["Our DFT code, r²SCAN+rVV10 single point, 4 runs (7 atoms): from 14 s (75 k-points, light settings) to 1.8 min (32 k-points, spin-polarised) on 4 vCPUs (Intel Xeon), summing to 3.3 min.", "Our DFT code, r²SCAN+rVV10 relaxation, 2 runs (7 atoms): 1.9 min (147 k-points, 2 steps) and 4.9 min (75 k-points, 12 steps) on 4 vCPUs (Intel Xeon).", "Our DFT code, r²SCAN+rVV10 single point with band energies, 3 runs (7 atoms, 5×5×5 k-mesh): from 29 s (bands at 10 k-points) to 75 s (bands at 61 k-points) on 4 vCPUs (Intel Xeon), summing to 2.3 min.", "Our DFT code, r²SCAN+rVV10 single point with band energies (7 atoms, 5×5×5 k-mesh, bands at 14 k-points): 3 s on one H100 GPU.", "Our DFT code, r²SCAN+rVV10+SOC single point with band energies, 2 runs (7 atoms, 75 k-points): 1.9 min (bands at 8 k-points) and 18 min (with a search for the band edges over many further k-points) on 4 vCPUs (Intel Xeon 6975P-C).", "Our DFT code, r²SCAN+rVV10+SOC single point with density of states (7 atoms, 75 k-points, 600-point k-mesh for the density of states): 3.4 min on 4 vCPUs (Intel Xeon 6975P-C).", "Together these used 2.4 vCPU-hours and 3 s of an H100."]}}